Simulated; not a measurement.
{"formula": "MgCoMn3O8", "space_group": "R-3m", "property": "refractive index and optical absorption", "method": {"name": "r²SCAN+U by independent particles, moved to HSE06's gap, without excitons, local fields, phonons or spin–orbit coupling", "program": "dft", "known_error": "We have no test on magnets, and in our tests on 54 other crystals with direct gaps over 1.2 eV, it missed the refractive index measured below the gap by 3% on average."}, "notes": ["In a magnet one shift for all transitions is crude, and those within an ion's own shell, which colour many such crystals, are missing.", "The onsets share the error of HSE06's gap. In our tests on 44 magnetic insulators of 3d metals, HSE06 missed the measured gap, mostly an edge of absorption, by 0.7 eV on average, and was usually too wide.", "Coordinates of k are in the reciprocal axes of the conventional cell.", "The remaining notes are on the crystal's structure and ground state.", "In our tests on oxides, the gap in r²SCAN with a U missed measured ones by 0.5 eV on average, and was about as often too wide as too narrow.", "r²SCAN+U can choose the wrong magnetic order, or give one to a crystal that really has none."], "caution": "The crystal's structure or ground state is in some doubt; see the notes after the results.", "structure": {"cell": {"a": 5.793, "c": 14.729}, "sites": [["Mg", "3a", 0, 0, 0], ["Co", "3b", 0, 0, 0.5], ["Mn", "9d", 0.5, 0, 0.5], ["O", "6c", 0, 0, 0.2326], ["O", "18h", 0.1527, 0.8473, 0.0974]], "relaxed_in": "r²SCAN+U (U = 2.3 eV on Co and 1.7 eV on Mn)", "starting_structure": "a calculated one from the Materials Project"}, "values": {"refractive_index_at_long_wavelengths": 2.31, "electronic_permittivity": 5.32, "refractive_index_at_589_nm": 2.48, "refractive_index_at_589_nm_by_polarisation": {"across c": 2.61, "along c": 2.18}, "birefringence_at_long_wavelengths": 0.345, "birefringence_at_589_nm": 0.434, "abbe_number": null, "onset_of_direct_absorption_at_1_per_μm_eV": 2.67, "onset_above_band_gap_eV": 0.32, "onset_of_direct_absorption_at_10_per_μm_eV": 3.04, "direct_absorption_at_589_nm_per_μm": 0, "efficiency_of_an_ideal_solar_cell_0.5_μm_thick_by_direct_absorption_percent": 9.2}, "ground_state": {"method": "r²SCAN+U", "program": "dft", "energy_above_hull_meV_per_atom": 48, "magnetic_order": "ferrimagnetic", "kind_of_order_is_decided_in_this_method": false}, "notes_on_the_results": {"notes": ["Every transition is moved up by 0.82 eV, which makes the least direct gap 2.35 eV, as in HSE06. That is also its band gap.", "The transition across r²SCAN+U's least direct gap, at a point near k = (0, 0.47, 1.02), is weak: its Kane energy 2|p|²/m is 0.02 eV, as a mean over polarisations (0.02 across c and 0.00 along c). The first transition at that point whose mean Kane energy is 1 eV or more lies 1.94 eV higher.", "Direct absorption that is under 1 per μm, but can still matter in a thick piece, begins at the least direct gap of 2.35 eV.", "The polarisations' onsets lie close together: their spread, from where one reaches 1 per μm to where all do, is 0.01 eV.", "Up to 9 eV, the mean ε₂, smoothed by 0.1 eV, has 5 peaks, of which the lowest in energy and the most prominent are 1.7 at 3.1 eV, 6.6 at 4.5 eV, 6.0 at 5.2 eV and 6.5 at 6.2 eV.", "The mean index rises by 0.1958 from 656 to 486 nm, for an Abbe number of 7.5, which doesn't count, since the crystal absorbs at or near those wavelengths.", "Sunlight (AM1.5G) offers 8.2 mA/cm² above the band gap of 2.35 eV, of which a film 500 nm thick on a mirror, with no reflection at its front, absorbs 4.9. With only the radiative loss of a perfect absorber with that gap, a film's efficiency would be 9.2%.", "The remaining notes are on the crystal's structure and ground state.", "The crystal's relaxation began in space group C2/m with 13 atoms in the primitive cell, and ended within 0.03 Å of the higher symmetry of space group R-3m.", "The magnetic order is undecided, since the lowest states are too close to rank with confidence.", "The gap depends on the order: in r²SCAN+U and on the same k-points, another state, with opposed spins and no net moment, has a gap that is 0.17 eV wider."]}, "run_times": {"this_property": ["HSE06 single point with band energies (13 atoms, 4×4×4 k-mesh, bands at 2 k-points, spin-polarised): 37 s on 16 vCPUs (Intel Xeon).", "r²SCAN+U single point with independent-particle optics (13 atoms, 400 k-points, 117 bands, k·p interpolation between the k-points, spin-polarised): 49 s on 16 vCPUs (Intel Xeon).", "r²SCAN+U single point with independent-particle optics (13 atoms, 400 k-points, 1 k-point for the optics, 38 empty bands, spin-polarised): 30 s on 16 vCPUs (Intel Xeon).", "Together these used 31 vCPU-minutes."]}}